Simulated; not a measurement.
{"formula": "BiRe2O6", "space_group": "C2/c", "property": "Seebeck coefficient against doping and temperature", "of": {"carriers": "holes"}, "method": {"name": "Boltzmann equation at a constant relaxation time, on r²SCAN's bands with spin–orbit coupling", "program": "The DFT code and BoltzTraP2 26.3.1", "known_error": "In our tests on six undoped semimetals at 300 K, it had the wrong sign in four, and missed the measured coefficients by 9 to 177 μV/K. In later tests with the DFT code on ScAs and WSi₂, whose bands overlap by over 1 eV, it had the right signs, and missed their small coefficients by up to 7 μV/K. Our only test on a doped crystal whose bands overlap by over 0.1 eV in r²SCAN was Cu₃SbSe₄, which is really a semiconductor, and there it missed measured coefficients by up to 340 μV/K. Our checks add no k-points between the lines that a note describes, so a value can occasionally be off by several times what they show, above all where many bands cross near an edge, as in a supercell."}, "notes": ["Each mass is that of one parabolic band with as many holes and the same conductivity or Seebeck coefficient. Those are of the holes alone, and count the undoped crystal's own among them.", "The values without an axis are for grains of all orientations side by side. In so low a symmetry the axes are the conductivity's principal ones, which are found anew at each doping and temperature.", "While one sign of carrier conducts, the coefficient depends on how the relaxation time changes with energy, and not on its length. The second set of values has scattering in proportion to the density of states, which in doped crystals missed measurements by more, nearly always falling short, and sometimes had the wrong sign. Among undoped semimetals it had the measured sign in CoSi, NbP, NbAs, TaAs and ScAs, but on r²SCAN's bands not in Fe₂VAl.", "Doping only moves the Fermi level in the static crystal's bands, which is crude at 10²¹ per cm³. Phonon drag and polarons are left out, and whether the crystal can be so doped or so heated isn't calculated."], "caution": "Some of these results are doubtful; see the notes after them.", "structure": {"cell": {"a": 16.089, "b": 4.93, "c": 5.534, "beta": 92.3}, "sites": [["Bi", "4e", 0, 0.2241, 0.25], ["Re", "8f", 0.1817, 0.265, 0.8897], ["O", "8f", 0.0709, 0.096, 0.9175], ["O", "8f", 0.1397, 0.4738, 0.614], ["O", "8f", 0.2157, 0.0201, 0.1694]], "relaxed_in": "r²SCAN", "starting_structure": "a calculated one from the Materials Project"}, "values": {"net_doping_per_cm3": [1e+18, 1e+19, 1e+20, 1e+21], "seebeck_coefficient_microvolt_per_K": {"300 K": [-11, -11, -12, -18], "600 K": [-14, -14, -15, -21], "900 K": [-11, -11, -12, -18]}, "seebeck_coefficient_with_scattering_by_density_of_states_microvolt_per_K": {"300 K": [4, 4, 3, -5], "600 K": [15, 15, 15, 15], "900 K": [29, 29, 29, 29]}, "seebeck_coefficient_by_axis_microvolt_per_K": {"best conducting": {"300 K": [-8, -8, -9, -19], "600 K": [-7, -7, -9, -21], "900 K": [-21, -21, -22, -14]}, "second": {"300 K": [-16, -16, -16, -18], "600 K": [-23, -23, -23, -25], "900 K": [-3, -3, -4, -25]}, "third": {"300 K": [0, 0, 0, 0], "600 K": [7, 7, 7, 5], "900 K": [10, 10, 9, 9]}}, "conductivity_over_relaxation_time_1e18_per_ohm_m_s": {"300 K": [90, 90, 89, 82], "600 K": [85, 85, 84, 79], "900 K": [80, 80, 79, 76]}, "conductivity_over_relaxation_time_by_axis_1e18_per_ohm_m_s": {"best conducting": {"300 K": [140, 140, 140, 120], "600 K": [120, 120, 120, 120], "900 K": [120, 120, 110, 110]}, "second": {"300 K": [120, 120, 120, 110], "600 K": [120, 120, 120, 110], "900 K": [110, 110, 110, 110]}, "third": {"300 K": [11, 11, 11, 11], "600 K": [11, 11, 11, 11], "900 K": [11, 11, 11, 11]}}, "undoped_seebeck_coefficient_microvolt_per_K": {"300 K": -11, "600 K": -14, "900 K": -11}, "undoped_seebeck_coefficient_with_scattering_by_density_of_states_microvolt_per_K": {"300 K": 4, "600 K": 15, "900 K": 29}, "undoped_seebeck_coefficient_by_axis_microvolt_per_K": {"best conducting": {"300 K": -8, "600 K": -7, "900 K": -21}, "second": {"300 K": -16, "600 K": -23, "900 K": -3}, "third": {"300 K": 0, "600 K": 7, "900 K": 10}}, "undoped_conductivity_over_relaxation_time_1e18_per_ohm_m_s": {"300 K": 90, "600 K": 85, "900 K": 80}, "undoped_conductivity_over_relaxation_time_by_axis_1e18_per_ohm_m_s": {"best conducting": {"300 K": 140, "600 K": 120, "900 K": 120}, "second": {"300 K": 120, "600 K": 120, "900 K": 110}, "third": {"300 K": 11, "600 K": 11, "900 K": 11}}, "undoped_carriers_of_each_sign_per_cm3": {"300 K": 1.6e+21, "600 K": 1.7e+21, "900 K": 1.8e+21}, "fermi_level_below_the_valence_band_top_eV": {"300 K": [0.19, 0.19, 0.19, 0.23], "600 K": [0.19, 0.19, 0.2, 0.24], "900 K": [0.2, 0.2, 0.21, 0.25]}, "conductivity_mass_in_electron_masses": {"300 K": [1.4, 1.4, 1.4, 1.4], "600 K": [1.4, 1.4, 1.4, 1.5], "900 K": [1.5, 1.5, 1.5, 1.6]}, "seebeck_mass_in_electron_masses": {"300 K": [1.5, 1.5, 1.5, 1.3], "600 K": [1.5, 1.5, 1.5, 1.3], "900 K": [1.3, 1.3, 1.3, 1.2]}, "overlap_of_these_bands_eV": 0.42}, "ground_state": {"method": "r²SCAN", "program": "dft", "energy_above_hull_meV_per_atom": 0, "magnetic_order": "none"}, "notes_on_the_results": {"notes": ["The undoped crystal's own electrons and holes change the coefficient by 10 μV/K or more up to 10²¹ per cm³ at 300 K, up to 10²¹ at 600 K and up to 10²¹ at 900 K, and the second set's often at heavier doping and lower temperature too. Those values, of which some even have their sign reversed, hang on the overlap, and on giving electrons and holes the same relaxation time. r²SCAN can close a real gap. HSE06 gives these bands no gap.", "The bands have an overlap of 0.42 eV, against an overlap of 0.56 eV without spin–orbit coupling. A narrow gap or an overlap can change much with the method, and these results with it.", "Within 0.3 eV of their top, the valence bands have maxima at a point near k = (0.57, 0.48, 0.29) (4 valleys) and at a point near k = (1, 0.36, −0.5) (2 valleys, 0.01 eV lower). Here k is in the reciprocal axes of the conventional cell. Valleys with a barrier of under 15 meV between them count as one. Where two bands cross, the interpolation can make the crossing look like a valley.", "The sums count the calculated bands' states within 1.2 eV of the band edges, with BoltzTraP2's limit on the Fermi function's argument (fd._FD_XMAX) set to 60. For the second set, our script finds the mean squared velocity at each energy in bins of 0.005 meV, on up to eight randomly shifted k-meshes.", "BoltzTraP2 interpolated the bands from 2,981 k-points that symmetry leaves distinct, and misses further points near the edges by about 1 meV. The crystal's lattice planes lie up to 8.0 Å apart, so each k-point near a band edge was put on a line of 16 across the zone, at right angles to those planes. As a check, the sums were repeated with lines of half as many, and with a Fourier series that is smoother from one line to the next, and on a coarser mesh of the interpolated bands, each time with other random shifts. That changes the given tables of Seebeck coefficients and conductivities by 1% or less, with a coefficient's size taken as at least 86 μV/K and at most 500.", "If the real crystal has a gap, even HSE06 may leave it too narrow or closed, since the structure was relaxed without one, which can move the bonds that set it.", "The undoped values hang on the overlap, and the coefficient above all on the assumption that electrons and holes have the same relaxation time. At 300, 600 and 900 K the two sets disagree even in its sign, so the bands alone don't settle it.", "No doping that was calculated gives the coefficient the carriers' own sign, so they have no power factor."]}, "run_times": {"this_property": ["r²SCAN+SOC single point with band energies, 6 runs (18 atoms, 240 k-points): from 62 s (bands at 57 k-points) to 2.6 min (bands at 137 k-points) on 16 vCPUs, summing to 11 min.", "r²SCAN+SOC single point with band energies, 10 runs (18 atoms, 240 k-points): from 79 s to 4.2 min (both of those: bands at 233 k-points) on 16 vCPUs (Intel Xeon), summing to 21 min.", "BoltzTraP2, band interpolation and Boltzmann transport, 3 runs (18 atoms, 8 bands): from 2.2 min (1,665 irreducible k-points) to 4.5 min (2,981 irreducible k-points) on 16 vCPUs, summing to 11 min.", "BoltzTraP2, band interpolation and Boltzmann transport (18 atoms, 8 bands, 2,981 irreducible k-points): 88 s on 4 vCPUs (AMD EPYC).", "BoltzTraP2, band interpolation and search for valleys (18 atoms, 8 bands, 656 irreducible k-points): 30 s on 4 vCPUs (AMD EPYC).", "Together these used 12 vCPU-hours."]}}